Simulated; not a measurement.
{"material": "amorphous Ti₃₉Al₃₀W₂₅Ta₆", "nominal_atomic_percent": {"Al": 30.0, "Ta": 6.0, "Ti": 39.0, "W": 25.0}, "how_its_cells_were_made": "The learned potential PET-MAD-S 1.6 cooled 6 melts of about 100 atoms (starting temperature 2500 to 2800 K) at 27 to 250 K/ps, with its pressure corrected to DFT's, to 45% of their starting temperature, and then to 300 K in a few ps. VASP, in r²SCAN at one k-point, without spin, then relaxed each glass's atoms and volume at 0 K. So fast a quench leaves more disorder than a real glass has, and the composition may really crystallise or unmix.", "cell": "Number 1 of 6. One cell's values scatter about the glass's.", "atoms_in_the_cell": {"Al": 30, "Ta": 6, "Ti": 39, "W": 25}, "structure": {"method": "A learned potential's quench, relaxed in r²SCAN by VASP.", "cubic_cell_side_angstrom": 11.807, "positions_angstrom": {"Al": [[10.34, 3.78, 2.11], [10.96, 7.37, 6.37], [2.52, 3.77, 6.01], [9.75, 2.78, 6.45], [2.43, 8.44, 4.99], [8.24, 1.24, 8.3], [7.9, 2.38, 10.46], [5.73, 1.43, 6.78], [1.76, 2.78, 8.62], [6.19, 6.39, 4.33], [3.58, 9.5, 10.34], [8.53, 9.49, 9.93], [6.29, 4.21, 2.7], [6.87, 8.6, 5.75], [2.84, 0.26, 9.8], [7.56, 10.72, 7.39], [10.48, 1.01, 4.5], [10.17, 8.08, 1.92], [10.83, 10.47, 3.22], [11.58, 10.57, 0.73], [10.31, 2.85, 11.51], [3.31, 5.2, 10.32], [4.73, 4.66, 0.66], [1.31, 5.96, 5.0], [5.32, 1.71, 9.5], [4.46, 8.92, 6.58], [0.94, 10.28, 10.37], [3.11, 10.98, 5.34], [8.3, 11.51, 3.32], [3.5, 7.27, 0.03]], "Ta": [[9.32, 9.82, 5.43], [10.02, 0.07, 10.39], [3.88, 6.21, 5.96], [4.44, 4.01, 7.98], [4.92, 10.98, 8.43], [8.57, 5.84, 2.55]], "Ti": [[3.22, 1.09, 7.23], [5.31, 3.78, 5.38], [0.92, 3.32, 3.77], [11.75, 4.36, 7.23], [10.14, 0.01, 7.05], [3.92, 7.2, 8.63], [0.93, 8.11, 0.98], [10.54, 5.93, 11.76], [5.85, 6.73, 10.6], [7.86, 4.55, 0.39], [9.48, 4.31, 9.45], [7.05, 11.56, 10.55], [8.16, 7.66, 0.35], [7.57, 8.73, 3.04], [10.86, 1.06, 1.76], [11.23, 9.41, 8.32], [0.04, 5.92, 2.56], [6.04, 1.57, 3.43], [3.63, 4.85, 3.46], [3.2, 2.65, 11.14], [0.43, 10.42, 5.7], [2.16, 0.25, 0.83], [10.47, 4.91, 4.71], [8.24, 1.13, 0.97], [1.37, 7.46, 10.07], [0.58, 4.44, 10.3], [6.49, 6.18, 7.28], [1.73, 10.04, 3.04], [8.87, 10.36, 0.78], [8.96, 7.11, 4.81], [7.88, 4.24, 5.13], [4.73, 8.94, 3.76], [3.67, 9.55, 1.26], [6.0, 9.18, 11.47], [5.88, 2.22, 0.56], [6.11, 4.31, 10.07], [6.34, 8.68, 8.72], [5.93, 11.1, 5.03], [5.66, 7.07, 1.72]], "W": [[0.91, 2.92, 1.12], [8.8, 8.24, 7.6], [0.62, 1.35, 10.78], [8.34, 6.59, 9.72], [10.67, 8.51, 10.89], [6.26, 10.77, 1.72], [8.37, 2.53, 3.2], [1.27, 0.82, 3.5], [2.07, 5.47, 8.05], [3.38, 2.48, 2.04], [9.22, 5.46, 7.11], [7.95, 1.13, 5.53], [0.64, 1.77, 6.16], [10.88, 2.23, 8.83], [3.45, 1.8, 4.6], [4.67, 11.78, 11.67], [2.7, 7.17, 2.7], [1.52, 7.76, 7.26], [11.01, 6.56, 8.92], [4.0, 11.63, 2.85], [11.8, 8.13, 4.06], [0.66, 0.21, 8.24], [7.19, 3.58, 7.75], [2.33, 9.98, 8.06], [2.07, 5.19, 0.96]]}}, "density": {"method": "The volume that VASP's r²SCAN gave after the learned potential's quench.", "known_error": "Against 31 measured amorphous metals it was 3% high on average, and its root-mean-square error in a change was 9%.", "g_per_cm3": 8.43}, "resistivity": {"method": "Calculated by the Kubo–Greenwood formula, in r²SCAN without spin, by our plane-wave PAW DFT code, at 500 eV on a shifted 3×3×3 mesh. The formula's delta function is broadened to a half-width of 0.1 eV at 1/e of its height. The conductivity is averaged over the axes. The structure is VASP's relaxed one, with no thermal motion, so the temperature enters only by the Fermi function. Spin–orbit coupling, localisation beyond the cell, and a real sample's impurities, voids and surfaces are left out.", "known_error": "It narrowly missed our bar on 93 measured amorphous metals with under 40% of Mn, Fe and Co. It was about 10% low on average, and the root-mean-square error of the logarithm was 26% (32% among films), against 53% for one constant. By a split made afterwards, the 71 that are based on transition metals give 21% against 28%, with 83% of clearly different pairs in the right order, where our bar is 85%. All ten that measure over 300 µΩ cm came out at 0.4 to 0.7 of that. Only one of the 93 held nitrogen, and none was a boride or phosphide of an early transition metal.", "cautions": ["Some of these results are doubtful; see the notes after them."], "at_300_k_microohm_cm": 199.0, "at_other_broadenings_microohm_cm": {"0.05 eV": 209.0, "0.2 eV": 186.0, "0.4 eV": 174.0}, "notes_on_the_results": {"cautions": ["In this cell, the program found no broadening at which the conductivity is level at 300 K.", "Among the checked alloys that were calculated at 100 to 200 µΩ cm, one constant did as well as this method (22%), so a small difference from another such alloy may not be real."]}}, "density_of_states": {"method": "Our sums over the same levels, in r²SCAN without spin, by our plane-wave PAW DFT code, each broadened by exp(−x²/s²) with s = 0.15 eV, and counting both spins.", "known_error": "It wasn't checked against measurements. A measured Sommerfeld coefficient is larger than the bare one, by the electrons' coupling to vibrations and spins.", "at_the_fermi_level_per_ev_and_atom": 0.77}, "run_times": ["r²SCAN ground state and Kubo–Greenwood sums in our DFT code (100 atoms): 234 s on 16 vCPUs (AMD EPYC)."]}